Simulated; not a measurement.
{"formula": "ZnInGaO4", "crystal": "ordered InGaZnO4", "space_group": "R3m", "property": "how much a point defect lowers the lattice thermal conductivity", "of": {"defect": "P on Ga's site", "site": "3a (0, 0, 0.4313)", "charge": 2, "unpaired_electrons": 0, "guest's_distance_from_that_site_in_r²SCAN_Å": 0.06, "masses_amu": {"P": 31.0, "Ga": 69.7}, "1e20_per_cm3_as_percent_of_the_atoms": 0.12}, "series": ["Defects on Ga's site in ordered InGaZnO4, at a charge of +2, as scatterers of heat", "P on Ga's site in ordered InGaZnO4, at each charge, as a scatterer of heat", "P on Ga's site in different crystals, at a charge of +2, as a scatterer of heat"], "method": {"programs": "VASP 6.6.1 for the forces, phono3py 4.13 for three-phonon scattering and the Boltzmann equation, FourPhonon 1.3 for four-phonon scattering, and our own scripts for the sum over the three lowest branches, isotope scattering (by Tamura's formula), relaxations, force constants and T-matrix", "steps": ["The defect's spin and starting structure were taken from a separate search of ours in VASP, among several structures. By that search's energies in r²SCAN, set against HSE06's band edges, this is its stable charge for Fermi levels from 0 to 2.92 eV above the valence-band top, in a gap of 3.03 eV.", "It was relaxed in r²SCAN in supercells of 63 and 175 sites, and from r²SCAN's structure in HSE06 and in PBEsol in 63, each at that method's own lattice constants, in a uniform background charge. Its distances and stretching constants are given for the large supercell in r²SCAN, and for the small one in the other two.", "In each of those, force constants were calculated for the guest and its first neighbours, and for any far-moved or spin-bearing atoms and their neighbours, by moves of ±0.02 Å, with symmetry used for equivalent atoms. In r²SCAN's small supercell that was done for the nearest 15 atoms, out to about the second neighbours, and every method takes the outer ones' part from there. HSE06 and PBEsol take the change from the small supercell to the large one from r²SCAN. Further out, to about 9 Å, the change in the force constants comes from the defect's strain and the pure crystal's third-order constants.", "Each phonon's rate of scattering is the T-matrix's, which holds to all orders for one defect in an endless crystal (after Mingo and others, 2010). It's averaged over the defect's orientations, multiplied by the concentration, and added to the phonon's other rates. A rate that is given for a frequency is a weighted mean over the phonons within about 12% of it, each scaled to it as the fourth power (or within about 20% and as the square, for the pure crystal's). So near a sharp resonance it can be far from the rate at that very frequency. Mass and bonds interfere, so their separate parts don't add up to the whole. A resonance here is a frequency at which one scattering channel's phase shift rises through an odd multiple of π/2, where that channel scatters as strongly as it can. It may be sharp or very broad, and is counted only if the shift goes on by at least 0.1π before it falls back. The shifts are found with the crystal's spectrum smoothed over about 0.2% of its highest frequency, so a resonance that needs a sharper feature of that spectrum, such as a flat band's edge, isn't counted. In 200 tests on coarser grids of frequencies and wavevectors, 96% gave the same result within 3%. In the others the lowest resonance moved by up to 60%, or was found on only one grid.", "The pure crystal was relaxed in each method, at 0 K and with no thermal expansion. HSE06's was relaxed in r²SCAN with the hybrid's change in the forces and stress added, as found in a supercell of 63 atoms.", "Its harmonic force constants come from moving each atom by ±0.02 Å, in r²SCAN in a supercell of 224 atoms. HSE06's and PBEsol's are those, plus the method's own difference from r²SCAN in 63 atoms. Each supercell has one k-point, away from Γ, and a cutoff of 420 eV. The dipoles' long-range part has VASP's Born charges in PBEsol, and the electronic permittivity in r²SCAN from our DFT code. It's multiplied by 1.07 in HSE06 and 0.89 in PBEsol, as fitted to their distant force constants.", "Its third- and fourth-order constants were fitted to the forces in small, randomly shaken supercells, in r²SCAN and in PBEsol. HSE06 has no fit of its own. It takes r²SCAN's, with the third order multiplied by 0.97, the ratio of the two methods' cubic forces in one shaken supercell.", "The conductivity is the lattice's alone, with three-phonon, four-phonon and natural isotope scattering, and is a mean over directions unless one is named. Relaxation times were summed over a mesh of 4,761 wavevectors, except in the three lowest branches, which our own script summed over 6,000 distinct ones that crowd towards Γ. There the three- and four-phonon rates are interpolated, with the three-phonon ones near Γ calculated on meshes two and four times as fine. For longer waves than were calculated, both are taken to fall as the square of the frequency. What the full solution of the Boltzmann equation adds to the relaxation times' result was taken from a mesh of 729 wavevectors, and the tunnelling between branches was added."], "known_error": "This method missed our pass mark against measurements at 300 K. For 11 impurities that give few free carriers, r²SCAN's added thermal resistivity is typically off by a factor of 1.6, either way, where the mark was 1.5. The worst three are off by 2.5 to 3, and the conductivity itself typically by 22%. Of 21 pairs of their samples that differ clearly, 15 are in the right order. A twelfth impurity gave no result. No oxide is in that check. It's much worse for dopants that give free carriers. For five in Si, 3C-SiC and GaN, the measured added resistivity is typically four times r²SCAN's, and can be far more, probably because the carriers' own scattering is left out. So these values aren't those of a crystal with that many free carriers. The change in the force constants is cut off beyond the nearest atoms, in every method alike. Against r²SCAN's own forces for a frozen sound wave, on ten dopants, that put the bonds' part of the scattering off by about 10% in the middle of the acoustic band, and by a typical factor of 1.5 (2.7 at worst) at the lowest frequencies tested, either way. Against published calculations of 12 defects, r²SCAN's added resistivity is within 40% for nine. For three shallow dopants it's about two to four times smaller than theirs, which we haven't explained."}, "results": {"r²SCAN": {"mean_conductivity_at_300_K_without_free_carriers_W_per_m_K": {"pure": 24.6, "1e17 per cm³": 24.6, "1e18 per cm³": 24.6, "1e19 per cm³": 24.1, "1e20 per cm³": 21.1, "1e21 per cm³": 13.4}, "defects_per_cm3_that_lower_it_by": {"a tenth": 6.2e+19, "half": "over 1e21"}, "with_1e20_defects_per_cm3": {"fall_at_300_K_percent": 14, "added_thermal_resistivity_at_300_K_m_K_per_kW": 6.7, "conductivity_at_300_K_with_part_of_the_scattering_W_per_m_K": {"the change of mass alone": 24.2, "the change of the bonds alone": 21.0}, "other_conductivities_W_per_m_K": {"across c, at 300 K": {"pure": 27.8, "with_defects": 23.4}, "along c, at 300 K": {"pure": 18.2, "with_defects": 16.7}, "at 200 K": {"pure": 43.5, "with_defects": 34.5}, "at 400 K": {"pure": 17.2, "with_defects": 15.4}, "at 600 K": {"pure": 10.6, "with_defects": 9.87}, "with boundaries that limit free paths to 20 nm, at 300 K": {"pure": 5.76, "with_defects": 4.98}, "with boundaries that limit free paths to 100 nm, at 300 K": {"pure": 10.4, "with_defects": 8.67}, "with boundaries that limit free paths to 1000 nm, at 300 K": {"pure": 17.0, "with_defects": 14.1}}, "below_which_half_of_the_heat_is_carried_by_relaxation_times_at_300_K": {"frequency_THz": {"pure": 1.7}, "free_path_nm": {"pure": 180}}, "mean_scattering_rates_of_phonons_at_300_K_per_ns": {"0.5 THz": {"by_the_defects": 0.016, "by_their_mass_alone": 0.0018, "by_their_bonds_alone": 0.014}, "1 THz": {"by_the_defects": 0.22, "by_their_mass_alone": 0.028, "by_their_bonds_alone": 0.2, "in_the_pure_crystal": 8.0}, "1.5 THz": {"by_the_defects": 1.1, "by_their_mass_alone": 0.16, "by_their_bonds_alone": 1.1, "in_the_pure_crystal": 21}, "2 THz": {"by_the_defects": 3.7, "by_their_mass_alone": 0.38, "by_their_bonds_alone": 3.9, "in_the_pure_crystal": 37}, "3 THz": {"by_the_defects": 40, "by_their_mass_alone": 0.67, "by_their_bonds_alone": 41, "in_the_pure_crystal": 130}, "4 THz": {"by_the_defects": 48, "by_their_mass_alone": 2.3, "by_their_bonds_alone": 56, "in_the_pure_crystal": 170}}}, "lowest_resonance": {"frequency_THz": 4.4}, "the_guest's_neighbours": [{"to": "3 O", "distance_Å": 1.6, "stretching_constant_eV_per_Å2": 17.5}, {"to": "1 O", "distance_Å": 1.73, "stretching_constant_eV_per_Å2": 2.3}, {"to": "1 O", "distance_Å": 1.83, "stretching_constant_eV_per_Å2": -1.9}], "Ga's_neighbours_in_the_pure_crystal": [{"to": "3 O", "distance_Å": 1.92, "stretching_constant_eV_per_Å2": 7.7}, {"to": "1 O", "distance_Å": 1.95, "stretching_constant_eV_per_Å2": 5.6}, {"to": "1 O", "distance_Å": 1.97, "stretching_constant_eV_per_Å2": 5.3}], "principal_stiffnesses_against_moving_that_atom_alone_eV_per_Å2": {"P": [17.6, 50.8, 50.8], "Ga in the pure crystal": [17.6, 20.7, 20.7]}}, "HSE06": {"mean_conductivity_at_300_K_without_free_carriers_W_per_m_K": {"pure": 25.5, "1e17 per cm³": 25.5, "1e18 per cm³": 25.4, "1e19 per cm³": 24.9, "1e20 per cm³": 21.6, "1e21 per cm³": 13.3}, "defects_per_cm3_that_lower_it_by": {"a tenth": 5.6e+19, "half": "over 1e21"}, "with_1e20_defects_per_cm3": {"fall_at_300_K_percent": 15, "added_thermal_resistivity_at_300_K_m_K_per_kW": 7.1, "conductivity_at_300_K_with_part_of_the_scattering_W_per_m_K": {"the change of mass alone": 25.0, "the change of the bonds alone": 21.4}, "other_conductivities_W_per_m_K": {"across c, at 300 K": {"pure": 28.7, "with_defects": 23.7}, "along c, at 300 K": {"pure": 19.1, "with_defects": 17.3}, "at 200 K": {"pure": 44.8, "with_defects": 34.8}, "at 400 K": {"pure": 17.8, "with_defects": 15.7}, "at 600 K": {"pure": 11.0, "with_defects": 10.1}, "with boundaries that limit free paths to 20 nm, at 300 K": {"pure": 5.88, "with_defects": 5.03}, "with boundaries that limit free paths to 100 nm, at 300 K": {"pure": 10.7, "with_defects": 8.74}, "with boundaries that limit free paths to 1000 nm, at 300 K": {"pure": 17.4, "with_defects": 14.2}}, "below_which_half_of_the_heat_is_carried_by_relaxation_times_at_300_K": {"frequency_THz": {"pure": 1.7}, "free_path_nm": {"pure": 180}}, "mean_scattering_rates_of_phonons_at_300_K_per_ns": {"0.5 THz": {"by_the_defects": 0.02, "by_their_mass_alone": 0.0017, "by_their_bonds_alone": 0.018, "in_the_pure_crystal": 1.7}, "1 THz": {"by_the_defects": 0.28, "by_their_mass_alone": 0.026, "by_their_bonds_alone": 0.26, "in_the_pure_crystal": 8.2}, "1.5 THz": {"by_the_defects": 1.4, "by_their_mass_alone": 0.14, "by_their_bonds_alone": 1.3, "in_the_pure_crystal": 20}, "2 THz": {"by_the_defects": 4.1, "by_their_mass_alone": 0.36, "by_their_bonds_alone": 4.2, "in_the_pure_crystal": 35}, "3 THz": {"by_the_defects": 40, "by_their_mass_alone": 0.52, "by_their_bonds_alone": 41, "in_the_pure_crystal": 120}, "4 THz": {"by_the_defects": 54, "by_their_mass_alone": 2.3, "by_their_bonds_alone": 59, "in_the_pure_crystal": 170}}}, "lowest_resonance": {"frequency_THz": 4.1}, "the_guest's_neighbours": [{"to": "3 O", "distance_Å": 1.6, "stretching_constant_eV_per_Å2": 18.0}, {"to": "1 O"}, {"to": "1 O", "stretching_constant_eV_per_Å2": -0.5}], "Ga's_neighbours_in_the_pure_crystal": [{"to": "3 O", "distance_Å": 1.91, "stretching_constant_eV_per_Å2": 7.0}, {"to": "2 O", "distance_Å": 1.96, "stretching_constant_eV_per_Å2": 4.8}], "principal_stiffnesses_against_moving_that_atom_alone_eV_per_Å2": {"P": [20.1, 53.1, 53.3], "Ga in the pure crystal": [17.0, 20.2, 20.2]}}, "PBEsol": {"mean_conductivity_at_300_K_without_free_carriers_W_per_m_K": {"pure": 23.3, "1e17 per cm³": 23.3, "1e18 per cm³": 23.3, "1e19 per cm³": 22.9, "1e20 per cm³": 20.3, "1e21 per cm³": 13.0}, "defects_per_cm3_that_lower_it_by": {"a tenth": 7e+19, "half": "over 1e21"}, "with_1e20_defects_per_cm3": {"fall_at_300_K_percent": 13, "added_thermal_resistivity_at_300_K_m_K_per_kW": 6.4, "conductivity_at_300_K_with_part_of_the_scattering_W_per_m_K": {"the change of mass alone": 22.9, "the change of the bonds alone": 20.2}, "other_conductivities_W_per_m_K": {"across c, at 300 K": {"pure": 26.2, "with_defects": 22.4}, "along c, at 300 K": {"pure": 17.5, "with_defects": 16.1}, "at 200 K": {"pure": 41.0, "with_defects": 33.1}, "at 400 K": {"pure": 16.3, "with_defects": 14.7}, "at 600 K": {"pure": 10.2, "with_defects": 9.52}, "with boundaries that limit free paths to 20 nm, at 300 K": {"pure": 5.48, "with_defects": 4.77}, "with boundaries that limit free paths to 100 nm, at 300 K": {"pure": 9.81, "with_defects": 8.28}, "with boundaries that limit free paths to 1000 nm, at 300 K": {"pure": 16.0, "with_defects": 13.5}}, "below_which_half_of_the_heat_is_carried_by_relaxation_times_at_300_K": {"frequency_THz": {"pure": 1.6}, "free_path_nm": {"pure": 190}}, "mean_scattering_rates_of_phonons_at_300_K_per_ns": {"0.5 THz": {"by_the_defects": 0.018, "by_their_mass_alone": 0.002, "by_their_bonds_alone": 0.016, "in_the_pure_crystal": 1.9}, "1 THz": {"by_the_defects": 0.25, "by_their_mass_alone": 0.031, "by_their_bonds_alone": 0.22, "in_the_pure_crystal": 8.4}, "1.5 THz": {"by_the_defects": 1.2, "by_their_mass_alone": 0.17, "by_their_bonds_alone": 1.1, "in_the_pure_crystal": 22}, "2 THz": {"by_the_defects": 3.9, "by_their_mass_alone": 0.4, "by_their_bonds_alone": 4.0, "in_the_pure_crystal": 40}, "3 THz": {"by_the_defects": 34, "by_their_mass_alone": 0.88, "by_their_bonds_alone": 34, "in_the_pure_crystal": 120}, "4 THz": {"by_the_defects": 58, "by_their_mass_alone": 3.5, "by_their_bonds_alone": 63, "in_the_pure_crystal": 190}}}, "lowest_resonance": {"frequency_THz": 4.3}, "the_guest's_neighbours": [{"to": "3 O", "distance_Å": 1.62, "stretching_constant_eV_per_Å2": 16.4}, {"to": "1 O"}, {"to": "1 O", "distance_Å": 1.81, "stretching_constant_eV_per_Å2": -0.4}], "Ga's_neighbours_in_the_pure_crystal": [{"to": "3 O", "distance_Å": 1.91, "stretching_constant_eV_per_Å2": 6.9}, {"to": "1 O", "distance_Å": 1.96, "stretching_constant_eV_per_Å2": 5.1}, {"to": "1 O", "distance_Å": 1.97, "stretching_constant_eV_per_Å2": 4.8}], "principal_stiffnesses_against_moving_that_atom_alone_eV_per_Å2": {"P": [18.2, 47.6, 47.8], "Ga in the pure crystal": [16.3, 19.0, 19.0]}}}, "structure": {"host": {"cell_in_Å": {"r²SCAN": {"a": 3.317, "c": 25.809}, "HSE06": {"a": 3.313, "c": 25.837}, "PBEsol": {"a": 3.317, "c": 25.791}}, "sites_in_r²SCAN": [["Zn", "3a", 0.0, 0.0, -0.0004], ["In", "3a", 0.0, 0.0, 0.2153], ["Ga", "3a", 0.0, 0.0, 0.4313], ["O", "3a", 0.0, 0.0, 0.0973], ["O", "3a", 0.0, 0.0, 0.3548], ["O", "3a", 0.0, 0.0, 0.507], ["O", "3a", 0.0, 0.0, 0.9232]], "starting_structure": "a calculated one from the Materials Project"}, "the_guest's_place_in_r²SCAN_as_fractions_of_the_cell": [0.0, 0.0, 0.433], "nearby_atoms_in_r²SCAN_in_Å_from_the_guest_with_x_along_a_and_y_in_the_plane_of_a_and_b": [["P", 0.0, 0.0, 0.0], ["O", -1.39, 0.8, -0.04], ["O", 0.0, -1.6, -0.04], ["O", 1.39, 0.8, -0.04], ["O", 0.0, 0.0, 1.73], ["O", 0.0, 0.0, -1.82], ["Zn", -1.64, 0.94, -2.61], ["Zn", 0.0, -1.89, -2.61], ["Zn", 1.64, 0.94, -2.61], ["Ga", 1.71, -2.87, -0.05], ["Ga", 1.63, 2.92, -0.05], ["Ga", -1.63, 2.92, -0.05], ["Ga", 3.34, -0.04, -0.05], ["Ga", -3.34, -0.04, -0.05], ["Ga", -1.71, -2.87, -0.05]]}, "notes": {"on all the methods": ["These values are for this defect alone, spread at random, with no clusters or precipitates. The higher concentrations may be far more than the crystal can dissolve.", "A charged defect comes with free carriers or with other defects that balance its charge, and their own scattering is left out, as is any heat that carriers conduct. For a shallow dopant, the free carriers can scatter more than the dopant does.", "The charge's pull on the ions is included only within the supercell. In 16 tests in r²SCAN, carrying it on to 11 Å by Coulomb's law typically raised the added resistivity by about 10% (from −4 to +21%), so it's probably a little low here, unless other charges screen that pull. The rates at the lowest frequencies typically rose by half, and at most nearly threefold, while some others fell. In 56 more tests it moved the lowest resonance by over 10% in about a tenth, and at most by a factor of two.", "In r²SCAN the defect has less symmetry in the small supercell than in the large one. So where HSE06 and PBEsol split neighbours or stiffnesses that are alike in r²SCAN, that's probably their small supercell's doing.", "Spin–orbit coupling is left out.", "In r²SCAN, the added resistivity at 1e20 per cm³ changes by under 0.1% without the finest mesh of wavevectors, by relaxation times, and by 3.6% if the second neighbours' own force constants come from the strain alone.", "The real material's atoms are disordered, which scatters phonons strongly. This ordered model conducts much better, so a defect lowers its conductivity by a larger share.", "The pure crystal's own force constants and scattering rates were calculated once beforehand, in 1,491 core-hours, which the runs below leave out.", "VASP prints its BRMIX warning once in a charged cell's first, rough run, since that starts from neutral atoms' density. That one is harmless."]}, "run_times": ["r²SCAN relaxation in VASP (63 atoms): 968 s on 16 vCPUs (Intel Xeon).", "r²SCAN force constants in VASP, 2 runs (63 atoms): 2,724 to 3,530 s each on 16 vCPUs (AMD EPYC).", "the change in the force constants, and the supercell's stability, 4 runs: 2 s each on 4 vCPUs (AMD EPYC).", "r²SCAN relaxation in VASP (175 atoms): 1,988 s on 32 vCPUs (AMD EPYC).", "r²SCAN force constants in VASP, 4 runs (175 atoms): 2,437 to 4,244 s each on 32 vCPUs (AMD EPYC, Intel Xeon).", "the T-matrix, and the Boltzmann equation in phono3py, 3 runs: 173 to 221 s each on 16 vCPUs (AMD EPYC, Intel Xeon).", "the scattering's phase shifts, for any resonances, 3 runs: 60 to 70 s each on 16 vCPUs (AMD EPYC, Intel Xeon).", "HSE06 relaxation in VASP (63 atoms): 1,104 s on 16 vCPUs (AMD EPYC).", "HSE06 force constants in VASP, 4 runs (63 atoms): 2,053 to 2,961 s each on 16 vCPUs (AMD EPYC, Intel Xeon).", "PBEsol relaxation in VASP (63 atoms): 296 s on 16 vCPUs (AMD EPYC).", "PBEsol force constants in VASP (63 atoms): 1,024 s on 16 vCPUs (Intel Xeon)."]}